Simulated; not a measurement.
{"formula": "Mg2AgN", "space_group": "Cmcm", "property": "electric field gradients and quadrupole couplings", "method": {"name": "r²SCAN", "program": "dft", "known_error": "In our tests on 74 crystals, 83 quadrupole couplings of various elements lay typically 10% from the measured ones, and within 25% four times in five, though small ones can be far off."}, "notes": ["The gradients are for atoms at rest. Vzz is the tensor's principal value of largest size. A coupling is the size of eQVzz/h, for the isotope's tabulated quadrupole moment Q (Stone, IAEA, INDC(NDS)-0833, 2021). A site's number counts its element's sites in the structure's order."], "caution": "Some of these results are doubtful; see the notes after them.", "structure": {"cell": {"a": 3.141, "b": 17.721, "c": 4.273}, "sites": [["Mg", "4c", 0, 0.1201, 0.25], ["Mg", "4c", 0, 0.2784, 0.25], ["Ag", "4c", 0, 0.4536, 0.25], ["N", "4c", 0, 0.6979, 0.25]], "relaxed_in": "r²SCAN", "starting_structure": "a guess, made by putting other elements into a known structure and scaling its cell"}, "values": {"sites": {"Mg1": {"Vzz_1e21_V_per_m2": 2.66, "asymmetry": 0.46, "isotope": "25Mg", "quadrupole_coupling_size_MHz": 12.8, "highest_NQR_line_MHz": 3.69}, "Mg2": {"Vzz_1e21_V_per_m2": -1.5, "asymmetry": 0.39, "isotope": "25Mg", "quadrupole_coupling_size_MHz": 7.24, "highest_NQR_line_MHz": 2.11}, "Ag": {"Vzz_1e21_V_per_m2": -2.42, "asymmetry": 0.73}, "N": {"Vzz_1e21_V_per_m2": -2.59, "asymmetry": 0.46, "Vzz_axis": "along a", "isotope": "14N", "quadrupole_coupling_size_MHz": 1.28, "highest_NQR_line_MHz": 1.11}}}, "ground_state": {"method": "r²SCAN", "program": "dft", "energy_above_hull_meV_per_atom": 152, "magnetic_order": "none"}, "notes_on_the_results": {"notes": ["By Löwdin's projections, N's p orbital along the axis of Vzz holds 1.74 electrons, and the two across it 1.65 each on average. These counts move charge from anions to cations, so they compare only between sites with like neighbours, and to about 0.03 electron. In our tests an imbalance of under 0.2 electron followed the gradient poorly.", "At Mg1, Mg2 and Ag, a coarser mesh of k-points may change the gradient by up to a quarter, or by 0.04 × 10²¹ V/m² where it is small."]}, "run_times": {"this_property": ["r²SCAN single point with electric field gradients, 2 runs (8 atoms): 12 s (1,600 k-points) and 19 s (3,600 k-points) on 16 vCPUs (AMD EPYC).", "r²SCAN single point (8 atoms, 960 k-points): 25 s on 4 vCPUs (AMD EPYC).", "Together these used 9.9 vCPU-minutes."]}}